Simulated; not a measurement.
{"material": "amorphous Hf₄₇Si₃₁Zr₂₂ oxide", "nominal_atomic_percent": {"Hf": 15.67, "O": 66.67, "Si": 10.33, "Zr": 7.33}, "how_its_cells_were_made": "The learned potential PET-MAD-S 1.6 cooled 6 melts of about 100 atoms (starting temperature 4000 to 4500 K) at 87 to 99 K/ps, with its pressure corrected to DFT's, to 45% of their starting temperature, and then to 300 K in a few ps. VASP, in r²SCAN+rVV10 without spin, then relaxed each glass's atoms and volume at 0 K. Springs kept the hot anions from pairing. So fast a quench leaves more disorder than a real glass has, and the composition may really crystallise or unmix.", "cell": "Number 2 of 6. One cell's values scatter about the glass's.", "atoms_in_the_cell": {"Hf": 15, "O": 66, "Si": 10, "Zr": 8}, "structure": {"method": "A learned potential's quench, last relaxed in r²SCAN+rVV10 by our DFT code.", "cubic_cell_side_angstrom": 10.816, "positions_angstrom": {"Hf": [[9.66, 6.35, 1.52], [4.37, 4.35, 0.16], [8.83, 2.76, 0.86], [3.47, 7.64, 2.63], [0.87, 5.32, 4.27], [1.39, 7.2, 7.24], [4.56, 6.86, 8.78], [1.84, 2.2, 5.23], [0.91, 1.25, 10.25], [4.58, 1.89, 6.0], [10.71, 4.38, 9.48], [4.11, 5.46, 5.3], [10.61, 10.56, 6.71], [9.08, 9.55, 0.91], [1.5, 8.88, 10.03]], "O": [[7.25, 9.35, 1.88], [2.14, 4.3, 5.67], [10.76, 2.02, 1.32], [2.16, 0.76, 1.0], [8.29, 7.54, 0.46], [3.61, 2.41, 4.16], [8.57, 0.92, 4.35], [2.14, 8.79, 3.5], [0.07, 1.28, 5.46], [0.94, 5.33, 7.98], [0.75, 6.87, 5.48], [1.43, 3.1, 9.39], [6.33, 1.24, 5.62], [4.66, 3.05, 9.41], [4.25, 2.36, 1.17], [10.78, 7.91, 8.85], [4.57, 7.43, 4.7], [0.15, 10.18, 0.06], [10.16, 4.28, 5.42], [2.9, 5.84, 3.75], [0.81, 5.77, 2.23], [5.56, 6.96, 2.32], [5.39, 8.43, 9.72], [2.82, 8.09, 8.67], [6.99, 7.91, 5.81], [9.46, 8.97, 6.9], [1.43, 9.37, 6.85], [1.0, 3.24, 3.58], [8.69, 9.51, 9.45], [1.52, 0.81, 3.44], [10.69, 0.49, 8.49], [2.33, 8.65, 0.93], [3.4, 5.29, 9.38], [10.48, 8.18, 1.57], [8.63, 0.71, 6.96], [10.06, 10.48, 2.55], [6.8, 2.74, 0.85], [9.79, 2.41, 9.83], [2.25, 10.62, 9.31], [2.48, 2.24, 7.14], [3.2, 6.29, 1.04], [7.6, 5.39, 2.22], [3.2, 0.38, 5.78], [5.53, 0.73, 10.49], [8.48, 0.68, 0.35], [0.76, 5.96, 10.61], [9.26, 4.23, 8.12], [8.19, 7.18, 8.2], [4.71, 0.89, 7.91], [5.86, 9.66, 4.27], [4.74, 9.17, 1.9], [8.06, 3.1, 5.87], [4.78, 8.99, 6.77], [9.45, 4.64, 0.33], [4.53, 3.83, 6.54], [5.61, 5.97, 10.46], [3.25, 6.26, 6.96], [5.0, 4.47, 2.05], [5.88, 0.72, 2.4], [7.01, 1.9, 8.71], [8.14, 5.58, 6.13], [5.86, 6.2, 7.38], [6.13, 5.11, 4.28], [9.65, 5.97, 3.54], [8.93, 3.1, 2.91], [2.33, 3.98, 0.95]], "Si": [[9.25, 8.39, 8.39], [9.04, 4.24, 6.58], [5.67, 1.6, 1.06], [5.53, 8.54, 5.4], [1.79, 5.53, 0.97], [7.29, 6.75, 6.91], [5.94, 9.94, 2.67], [5.47, 1.66, 9.14], [7.91, 1.43, 5.7], [6.02, 5.47, 2.67]], "Zr": [[6.25, 7.77, 0.52], [2.51, 2.29, 2.27], [1.22, 9.92, 2.18], [8.29, 4.64, 4.04], [3.28, 10.17, 7.49], [8.64, 0.84, 9.1], [2.69, 4.12, 7.81], [10.25, 1.5, 3.39]]}}, "density": {"method": "The volume that VASP's r²SCAN+rVV10 gave after the learned potential's quench.", "known_error": "It was 4% from the measured density (root mean square) in 45 oxide glasses and dense films.", "g_per_cm3": 6.23}, "thermal_conductivity": {"method": "Calculated by the harmonic theory of Allen and Feldman, in r²SCAN+rVV10 without spin, by our plane-wave PAW DFT code. That relaxed the cell's atoms again at its volume, to 0.003 eV/Å, and found its force constants by perturbation theory, at 500 eV and Γ. They were interpolated to 4×4×4 wavevectors, with the long-ranged forces of the Born charges. A mode's diffusivity sums its couplings to the others by the heat flux, and we gave that sum's delta function a Gaussian's standard deviation of 1.3 meV, which is four spacings of the lower half of the modes. The modes have Bose–Einstein statistics, and the structure is frozen at every temperature. Anharmonicity, the long free paths of sound waves, any electrons' heat and a film's interfaces are left out.", "known_error": "It usually reads low, and it failed its check on films. For about 55 bulk oxide glasses at room temperature, it gave a median 0.8 of the measured value, and 0.65 to 1.1 for eight in ten. About a quarter of those were measured as diffusivities, which we multiplied by our own heat capacities. For 19 oxide and nitride films the median was 0.8 too, but that range was 0.5 to 1.6, and it predicted the changes between one laboratory's films no better than assuming none. In–Zn and In–Ga–Zn oxides read 0.45 to 0.75, and no oxide of Hf or Zr could be checked. Other temperatures are nearly unchecked, and the cold values can be much lower still, as Si₃N₄'s was at 100 K.", "at_300_k_w_per_m_k": 0.735, "along_x_y_and_z_at_300_k_w_per_m_k": [0.715, 0.731, 0.761], "by_temperature_w_per_m_k": {"100 K": 0.358, "150 K": 0.498, "200 K": 0.603, "250 K": 0.68, "300 K": 0.735, "400 K": 0.807, "500 K": 0.848, "600 K": 0.873}}, "dielectric_response": {"method": "Perturbation theory in r²SCAN+rVV10 by our DFT code, on a shifted 2×2×2 mesh, with the ions' part from the harmonic modes at Γ. One soft mode can dominate that part in a cell.", "known_error": "These weren't themselves checked against measurements. In 356 oxide cells both constants were a median 2% above those of a method in VASP, whose static constant erred by about 25% against measured oxides. That one was 1.6 to 1.8 times too high for five of nine films with much La or Zr, and only 0.4 to 0.6 of the four highest measured constants, those of Nb₂O₅, SrTa₂O₆, LaLuO₃ and a bismuth borate.", "electronic_dielectric_constant": 3.69, "static_dielectric_constant": 13.1, "mean_born_charges_e": {"Hf": 4.77, "O": -2.19, "Si": 3.53, "Zr": 4.75}}, "run_times": ["r²SCAN+rVV10 relaxation, perturbation theory with a field and Allen–Feldman sums in our DFT code (99 atoms): 668 s on 16 vCPUs (AMD EPYC)."]}